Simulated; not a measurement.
{"property": "XPS core-level shifts at a defect", "host": "germanium", "formula": "Ge", "space_group": "Fd-3m", "defect": "Sb on a site of Ge next to Sn on a site of Ge", "symbol": "Sb_Ge–Sn_Ge(+1)", "charge": 1, "series": ["Core-level shifts of Sb in germanium", "Core-level shifts of Sn in germanium", "Core-level shifts of the host's atoms around a guest on a site of Ge next to Sn on a site of Ge in germanium"], "method": "Every value is calculated by DFT, and not measured, in the plane-wave PAW program VASP 6.6.1. The cell has 216 sites, on the measured lattice (at 298 K, doi:10.1107/S0021889875010965), with one mean-value k-point, a cutoff of 410 eV, a finer grid for the density than usual and the PAW files Ge_GW, Sb_d_GW and Sn_d. The Ge that gets a hole has Ge_d_GW instead, whose d shell is in the valence, both with the hole and without, but not in the relaxation or the table of atoms. The start is the lowest state of this charge in an earlier search of many sites, shapes and spins, in r²SCAN and HSE06. Its relaxation is in the meta-GGA r²SCAN, as a closed shell. That state's bonds, charges and core levels are used to choose at most three atoms, within 5.5 Å of the defect. On that structure, r²SCAN, the screened hybrid HSE06 and the GGA PBEsol give each one's binding energy as the difference of two total energies (ΔSCF), without and with a whole core hole. Its electron leaves the cell, the valence electrons relax, and the atoms and the other core electrons are held. The hole has no spin, and there is no spin–orbit coupling. Such an energy holds a constant of the PAW file, so only its shift is given, from a reference in the same supercell. Our own code aligns each cell with the perfect one by its far atoms' core levels, and takes out the potential of a charged defect's images, as Kumagai and Oba's point charges (Phys. Rev. B 89, 195205) in the crystal's calculated static permittivity. Bader charges are from critic2, with the smooth valence density summed in the whole density's basins, so they can differ from all-electron ones. The warm-ups start from neutral atoms' density, which in a charged cell draws a harmless warning from VASP's mixer (BRMIX).", "definitions": "A positive shift is to a higher binding energy. It's that between two peaks of one sample, with one Fermi level, in the limit of few defects. A defect that moves the Fermi level also moves all the peaks together, which isn't counted. A charged defect's own potential is counted, with no screening by free carriers or by a nearby defect of the other sign. The initial-state part is from the Kohn–Sham core level in the ground state, and the screening part is the rest, which is negative where the electrons screen the hole better than at the reference. The final state is the one that an SCF with a closed shell reached, and there are no satellites, widths or intensities. Few atoms lie beside a dilute defect, so a shift doesn't show that its peak could be seen. A small v is a vacancy.", "lab_check": "This method missed its lab check, whose mark was a mean miss of 25%. On 36 shifts of a host's atom with one or two known bonds changed, r²SCAN's mean miss was 0.63 eV, or 56% of the measured shifts' mean size (59% in HSE06 and 52% in PBEsol). Of the 34 that were measured at 0.3 eV or more, it gave 33 the right sign and 1 almost no shift, but it gave the smaller shift of Si–H in silicon the wrong sign. All are lines of O, C, Si, Ge or As, so no metal's line was checked, and none was measured at a lone defect in a bulk crystal. They are of the same bond at a surface, at an interface or in a film, where its strain, screening and charge differ. Our shift was too large in 13 of the 14 where our defect was charged (mostly O–H), and too small in 15 of the 22 where it was neutral. On 6 shifts between two forms of a guest, mostly in heavily doped or implanted samples, r²SCAN's mean miss was 2.55 eV (89%), with every sign right. Most of that miss is from two shifts in SiO₂ between forms of opposite charge, which it made about 2.5 times too large.", "known_error": "In our tests in r²SCAN, a cell about twice as large moved 35 shifts at 16 charged defects by a mean 0.02 eV (1.5% of their mean size) and at most 0.08, and 12 shifts at 6 neutral ones by a mean 0.04 eV (6%) and at most 0.15, at a deep defect in silicon. A cutoff of 600 eV with harder PAW files for the light elements moved 20 shifts by a mean 0.01 eV (0.7%). Like atoms' core levels in the perfect cells differ by up to 0.04 eV, and mostly by under 0.01, so a shift of under 0.1 eV means little. Searching 61 defects again, with three times the random moves, found a lower state at 7 of their 183 stable charges (4%).", "notes": ["With one k-point, atoms that should be alike beside a deep defect in silicon can differ in their places and shifts, and the most shifted of them is the one given. This host's narrow gap probably gives it the same error."], "lines": [{"line": "Sb 3d", "atom": "Sb1", "which": "the defect's own Sb", "neighbours_in_r²SCAN": "3 Ge at 2.61 Å and 1 Sn at 2.76 Å", "Bader_charge_in_r²SCAN_e": -0.1, "against": "the line of Sb_Ge(+1) in the same crystal", "shift_eV": {"r²SCAN": -0.1, "HSE06": -0.1, "PBEsol": -0.09}, "agreement_between_methods": "The three methods agree that it's within 0.1 eV of zero. They span 0.01 eV.", "parts_in_r²SCAN_eV": {"initial_state": -0.1, "screening": 0.0}, "alignment_and_images_included_in_r²SCAN_eV": 0.03, "reference_sites_in_r²SCAN": [{"neighbours": "4 Ge at 2.62 to 2.63 Å", "Bader_charge_e": -0.01}]}, {"line": "Sn 3d", "atom": "Sn2", "which": "the defect's own Sn", "neighbours_in_r²SCAN": "3 Ge at 2.58 Å and 1 Sb at 2.76 Å", "Bader_charge_in_r²SCAN_e": 0.32, "against": "the line of Sn_Ge(0) in the same crystal", "shift_eV": {"r²SCAN": 0.42, "HSE06": 0.44, "PBEsol": 0.39}, "agreement_between_methods": "The three methods agree on the sign. They span 0.05 eV, or 12% of their mean size.", "parts_in_r²SCAN_eV": {"initial_state": 0.43, "screening": -0.01}, "alignment_and_images_included_in_r²SCAN_eV": 0.17, "reference_sites_in_r²SCAN": [{"neighbours": "4 Ge at 2.58 Å", "Bader_charge_e": 0.32}]}, {"line": "Ge 2p", "atom": "Ge7", "which": "the Ge whose bonds the defect changes most, or one of several such, which is on or near a site of its own, 2.6 Å from the nearest part of the defect", "neighbours_in_r²SCAN": "3 Ge at 2.44 to 2.45 Å and 1 Sb at 2.61 Å", "Bader_charge_in_r²SCAN_e": 0.0, "against": "the line of Ge in the perfect crystal", "shift_eV": {"r²SCAN": 0.42, "HSE06": 0.44, "PBEsol": 0.39}, "agreement_between_methods": "The three methods agree on the sign. They span 0.05 eV, or 12% of their mean size.", "parts_in_r²SCAN_eV": {"initial_state": 0.43, "screening": -0.01}, "alignment_and_images_included_in_r²SCAN_eV": 0.2, "reference_sites_in_r²SCAN": [{"neighbours": "4 Ge at 2.45 Å", "Bader_charge_e": 0.0}]}], "structure_in_r²SCAN": {"shape": "One Sb lies on a 4-fold site of Ge, with 3 Ge at 2.61 Å and 1 Sn at 2.76 Å. One Sn lies on a 4-fold site of Ge, with 3 Ge at 2.58 Å and 1 Sb at 2.76 Å. Those two atoms are 2.76 Å apart.", "largest_force_eV_per_Å": 0.02, "triplet_above_the_closed_shell_at_this_structure_and_k_point_eV": 0.69, "nearest_and_most_shifted_atoms": {"columns": "atom, x, y and z (Å from the defect's middle), Bader charge (e), and initial-state shift (eV; Ge 2p, Sb 3d and Sn 3d) from its own site in the perfect crystal, or for one of the defect's own atoms from its reference. The initial-state shifts of Ge are rough here, with the d shell frozen, which has moved them by up to 0.6 eV, or more than their size", "rows": ["Sb1 0.798 0.798 0.794 -0.10 -0.10", "Sn2 -0.797 -0.797 -0.794 +0.32 +0.43", "Ge3 -2.210 0.826 -2.209 -0.09 +0.10", "Ge4 0.825 -2.210 -2.209 -0.09 +0.10", "Ge5 -2.212 -2.212 0.831 -0.09 +0.11", "Ge6 2.261 -0.793 2.263 +0.00 +0.43", "Ge7 -0.793 2.261 2.263 +0.00 +0.43", "Ge8 2.264 2.265 -0.796 +0.00 +0.42", "Ge9 -3.558 -3.558 -0.688 +0.01 +0.15", "Ge10 -3.558 -0.688 -3.559 +0.01 +0.15", "Ge11 -0.688 -3.558 -3.559 +0.01 +0.15", "Ge12 3.601 3.602 0.739 +0.01 +0.21", "Ge13 3.600 0.740 3.601 +0.01 +0.21", "Ge14 0.740 3.600 3.601 +0.01 +0.21", "Ge15 3.589 0.708 -2.137 +0.01 +0.25", "Ge16 3.588 -2.136 0.707 +0.01 +0.25", "Ge17 0.707 3.590 -2.137 +0.01 +0.25", "Ge18 -2.136 3.588 0.707 +0.01 +0.25", "Ge19 -2.137 0.703 3.590 +0.01 +0.25", "Ge20 0.703 -2.137 3.590 +0.01 +0.25"]}, "references": {"Sb_Ge(+1)": "One Sb lies on a 4-fold site of Ge, with 4 Ge at 2.62 to 2.63 Å.", "Sn_Ge(0)": "One Sn lies on a 4-fold site of Ge, with 4 Ge at 2.58 Å."}, "primitive_cell_Å": ["0.0000 2.8289 -2.8289", "-2.8285 -2.8288 0.0000", "0.0000 2.8289 2.8289"], "supercell_matrix": [[3, 6, 3], [3, 0, 3], [3, 0, -3]], "nearest_image_Å": 17}, "run_times": ["r²SCAN relaxation in VASP, with core levels and a triplet's single point, 3 runs (216 atoms): 894 to 1,957 s each on 16 vCPUs (AMD EPYC, Intel Xeon).", "r²SCAN relaxation of the perfect cell in VASP, with core levels (216 atoms): 403 s on 16 vCPUs (AMD EPYC).", "r²SCAN single point in VASP, and its Bader charges in critic2, 4 runs (216 atoms): 634 to 897 s each on 16 vCPUs (AMD EPYC).", "r²SCAN single points without a core hole and with each, in VASP, from a semilocal warm-up, 5 runs (216 atoms): 804 to 1,184 s each on 16 vCPUs (AMD EPYC, Intel Xeon).", "HSE06 single point without a core hole, in VASP, from a semilocal warm-up, 6 runs (216 atoms): 1,335 to 2,999 s each on 16 vCPUs (AMD EPYC, Intel Xeon).", "HSE06 single point with a core hole, in VASP, from a semilocal warm-up, 6 runs (216 atoms): 1,995 to 2,801 s each on 16 vCPUs (AMD EPYC, Intel Xeon).", "PBEsol single points without a core hole and with each, in VASP, from a semilocal warm-up, 5 runs (216 atoms): 379 to 1,371 s each on 16 vCPUs (AMD EPYC, Intel Xeon).", "PBEsol single point without a core hole, in VASP, from a semilocal warm-up (216 atoms): 180 s on 16 vCPUs (AMD EPYC)."]}